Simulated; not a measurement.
{"formula": "Cs2Hg3I8", "space_group": "Cm", "property": "an insulator's quasiparticle gap, as photoemission measures it", "method": {"name": "a repeat of G₀W₀, starting from the crystal as relaxed in r²SCAN+rVV10", "program": "VASP 6.6.1", "settings": {"start": "r²SCAN"}, "as_run": ["G₀W₀ was repeated only on a coarser k-mesh and with the smaller bases, with no estimate of the repeat's own error. The corrections for finer meshes and for the largest basis are our DFT code's in both results, and are unchecked."], "by_quantity": ["band gap, least direct gap: G₀W₀ from r²SCAN"], "the_first_calculation_in_general": "One step of many-body perturbation theory corrects a starting functional's band edges for screened exchange and correlation. Excitons, phonons and spin–orbit coupling, which usually lower absorption edges, are left out. Started from r²SCAN it averaged 0.1 eV above 24 simple solids' measured gaps, and started from HSE06 0.3, scattering by 0.2. From r²SCAN, shallow filled d levels left gaps too narrow, by 1.4 eV in CuCl and 0.5 in ZnO, probably partly because our basis is incomplete. Our DFT code calculates the quasiparticle levels. Our own scripts extrapolate them in plane waves and k-points, interpolate the corrections onto the crystal's denser bands, and for heavy atoms may estimate spin–orbit coupling from its effect in r²SCAN."}, "notes": ["VASP repeated G₀W₀ from r²SCAN on the ground state's structure, with its own PAW files, on 1 k-point. VASP also repeated the runs that extrapolate the basis, up to a cutoff of 165 eV in the screening, on a coarse mesh. The corrections for finer meshes and higher cutoffs are our DFT code's."], "caution": "Some of these results are doubtful; see the notes after them.", "values": {"band_gap_by_G₀W₀_from_r²SCAN_in_eV": 3.36, "least_direct_gap_by_G₀W₀_from_r²SCAN_in_eV": 3.36, "excess_of_the_least_direct_gap_over_the_band_gap_by_G₀W₀_from_r²SCAN_in_eV": 0}, "structure": {"cell": {"a": 7.37, "b": 21.858, "c": 7.665, "beta": 110.16}, "sites": [["Cs", "4b", 0, 0.1309, 0], ["Hg", "2a", 0.2257, 0, 0.5516], ["Hg", "4b", 0.3784, 0.1942, 0.6405], ["I", "2a", 0.3204, 0, 0.9272], ["I", "2a", 0.8759, 0, 0.2753], ["I", "4b", 0.0101, 0.3067, 1.0202], ["I", "4b", 0.4606, 0.3086, 0.4961], ["I", "4b", 0.4777, 0.0943, 0.4646]], "relaxed_in": "r²SCAN+rVV10", "starting_structure": "a calculated one from the Materials Project"}, "notes_on_the_results": {"notes": ["Band gap by G₀W₀: 3.36 eV with VASP's runs in place of those of our DFT code, against 3.30 from our DFT code alone.", "G₀W₀ was repeated only on a coarser k-mesh and with the smaller bases, with no estimate of the repeat's own error. The corrections for finer meshes and for the largest basis are our DFT code's in both results, and are unchecked."]}, "run_times": {"this_calculation": ["VASP, G₀W₀@r²SCAN quasiparticle energies with their ground state, 3 runs (13 atoms, 1 k-point): from 11 min (1,440 bands, 100 eV screening cutoff) to 13 min (2,940 bands, 165 eV screening cutoff) on 60 vCPUs, summing to 37 min."]}}